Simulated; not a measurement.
{"formula": "Pu2Cl3F2", "space_group": "C2/m", "property": "Bader charges", "method": {"name": "r²SCAN+U (U = 1 eV on Pu), with Bader's analysis of the density", "program": "our DFT code", "known_error": "In our tests on over 100 crystals, our DFT code's and VASP's mean charges of an element differed by 0.01 e in the median, and by about 0.3 e at most, in perchlorates, where our DFT code's match a calculation with all the electrons."}, "notes": ["A Bader charge is not an oxidation state: in a salt it's usually smaller, and in an alloy it also counts how the atoms share the space.", "Our own script averages the atoms' charges, and gives any maximum of the density on a bond between two like atoms of a non-metal or metalloid to those atoms.", "The values leave out spin–orbit coupling.", "The remaining notes are on the crystal's structure and ground state.", "An order of f orbitals can distort a crystal far more here than it really does.", "r²SCAN+U can choose the wrong magnetic order, or give one to a crystal that really has none."], "caution": "The crystal's structure or ground state is in some doubt; see the notes after the results.", "structure": {"cell": {"a": 12.542, "b": 4.003, "c": 6.671, "beta": 99.79}, "sites": [["Pu", "4i", 0.3261, 0, 0.7923], ["Cl", "2a", 0, 0, 0], ["Cl", "4i", 0.1333, 0, 0.5005], ["F", "4i", 0.2622, 0, 0.1242]], "relaxed_in": "r²SCAN+U (U = 1 eV on Pu)", "starting_structure": "a calculated one from the Alexandria database"}, "values": {"mean_charges_e": {"Pu": 1.94, "Cl": -0.76, "F": -0.8}, "mean_basin_volumes_Å3": {"Pu": 21.1, "Cl": 30.6, "F": 13.8}}, "ground_state": {"method": "r²SCAN+U", "program": "our DFT code", "energy_above_hull_meV_per_atom": 42, "magnetic_order": "ferromagnetic", "kind_of_order_is_decided_in_this_method": false}, "notes_on_the_results": {"notes": ["The basins leave out 2% of the cell, where the density is under 0.001 electrons per bohr³.", "The remaining notes are on the crystal's structure and ground state.", "The ground state's moments on plutonium are the spins alone, without the orbital moments that spin–orbit coupling brings. The real moments on plutonium, and their order, may be quite different, or they may vanish.", "The magnetic order is undecided, since the lowest states are too close to rank with confidence.", "The gap depends on the order: in r²SCAN+U and on the same k-points, another state, with opposed spins and no net moment, has a gap that is 0.09 eV wider.", "An order of the f orbitals strains the crystal by up to 1.5% and shifts atoms by up to 0.09 Å, which is averaged out in the structure that is given."]}, "run_times": {"this_property": ["Our DFT code, r²SCAN+U single point with Bader charges (7 atoms, 576 k-points, spin-polarised): 79 s on 16 vCPUs (AMD EPYC)."]}}